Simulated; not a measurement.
{"formula": "Pd2HfAl", "space_group": "Fm-3m", "property": "an error bar on a formation energy", "method": {"name": "BEEF-vdW's ensemble, starting from the crystal as relaxed in r²SCAN", "program": "VASP 6.6.1", "settings": {"compare": "elements"}, "run_in": "BEEF-vdW", "as_run": ["Energies in BEEF-vdW, by VASP. Each spread is one standard deviation over its ensemble of functionals, with the structures and densities held.", "The crystal was relaxed again in BEEF-vdW, without spin, as its ground state had no moments, and its volume grew by 3.1%."], "by_quantity": ["formation energy: BEEF-vdW, with its ensemble's spread"], "in_general": "The crystal, its elements and competing phases are relaxed in BEEF-vdW, which has an ensemble of variants (Wellendorff et al., 2012). All variants are GGAs with the same dispersion, so their spread misses shared errors. Of our 124 nonmagnetic compounds, 65% had a measured enthalpy within one spread. BEEF-vdW's formation enthalpies averaged 0.18 eV per atom too shallow for insulators, 0.12 for carbides, nitrides and borides, and about right for intermetallics. VASP gives the energies, their parts, forces and stresses, and ASE makes the ensemble's members from the parts. Our own scripts step the structures to their minima, take differences between phases, and work out the members' spread and shares."}, "notes": ["Energies in BEEF-vdW, by VASP. Each spread is one standard deviation over its ensemble of functionals, with the structures and densities held.", "It wasn't set against any competing phase."], "values": {"formation_energy_in_BEEF-vdW_in_eV_per_atom": -0.774, "spread_of_the_formation_energy_over_BEEF-vdW's_ensemble_in_eV_per_atom": 0.086}, "structure": {"cell": {"a": 6.386}, "sites": [["Pd", "8c", 0.25, 0.25, 0.25], ["Hf", "4a", 0, 0, 0], ["Al", "4b", 0.5, 0.5, 0.5]], "relaxed_in": "r²SCAN", "starting_structure": "a calculated one from the Materials Project"}, "notes_on_the_results": {"notes": ["The crystal was relaxed again in BEEF-vdW, without spin, as its ground state had no moments, and its volume grew by 3.1%.", "Formation energy: −0.774 eV per atom, with a spread of 0.086, from fcc Pd (space group Fm-3m, ferromagnetic in BEEF-vdW, unlike the real metal), hcp Hf (space group P6_3/mmc) and fcc Al (space group Fm-3m)."], "on_the_method": {"uncertainty_of_the_calculation": {"formation energy": "0.09 eV per atom"}}}, "run_times": {"this_calculation": ["VASP, BEEF-vdW single point (4 atoms, 4×4×4 k-mesh, light settings): 12 s on 16 vCPUs (Intel Xeon).", "The learned potential PET-OMat, finite-difference Hessian to precondition DFT's relaxation, 2 runs (4 atoms): 7 to 9 s each on 4 vCPUs (Intel Xeon).", "VASP, BEEF-vdW relaxation, 2 runs (4 atoms, 3 steps): 59 s (7×7×7 k-mesh) and 1.9 min (12×12×12 k-mesh) on 16 vCPUs.", "VASP, BEEF-vdW single point with its error ensemble, 4 runs: from 16 s (1 atom, 19×19×19 k-mesh) to 77 s (2 atoms, 3,179 k-points) on 16 vCPUs, summing to 3.5 min.", "Together these used 1.8 vCPU-hours."]}}